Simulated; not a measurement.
{"formula": "BaMn2As2", "space_group": "I4/mmm", "property": "relaxed structure and ground state", "method": {"name": "HSEsol", "program": "dft", "in_general": "The crystal is relaxed with density functional theory in a plane-wave PAW code, using HSEsol, a hybrid of PBEsol with a quarter of exact exchange at short range, with spin. DFT starts from a learned potential's guess (PET-MAD or PET-OMat) where that lies near the starting structure, and from the starting structure too where the guess goes far. A few collinear magnetic orders are tried wherever a moment survives, and the relaxation keeps the starting symmetry unless such an order lowers it. All this is at 0 K, for perfectly ordered crystals, without zero-point energy, spin–orbit coupling, a Hubbard U or long-range dispersion forces. Here r²SCAN relaxes each crystal first and searches its magnetic orders. HSEsol then relaxes it again on a coarser k-mesh, and its energy is corrected to the usual mesh by the change that r²SCAN shows between the two. In HSE06, where we tested it, that leaves an error of about 2 meV per atom in an insulator, and up to 20 in a metal. Where both functionals give a crystal no moments and a gap of over 0.15 eV, and r²SCAN shows that the coarser mesh displaces its structure, that is corrected in the same way.", "caveats": ["HSEsol keeps HSE06's screening length, which HSE06's authors chose partly by its agreement with 13 solids' measured band gaps, and this crystal may have been among them."]}, "structure": {"cell": {"a": 4.164, "c": 13.359}, "sites": [["Ba", "2a", 0, 0, 0], ["Mn", "4d", 0, 0.5, 0.25], ["As", "4e", 0, 0, 0.3623]], "relaxed_in": "HSEsol", "starting_structure": "a calculated one from the Materials Project", "before_relaxation": {"space_group": "I4/mmm", "cell": {"a": 4.264, "c": 13.381}, "sites": [["Ba", "2a", 0, 0, 0], ["Mn", "4d", 0, 0.5, 0.25], ["As", "4e", 0, 0, 0.3619]]}}, "values": {"volume_Å3_per_atom": 23.17, "density_g_per_cm3": 5.69, "formation_energy_eV_per_atom": -1.009, "band_gap_eV": 0.93, "least_direct_gap_eV": 1.23, "magnetic_order": "antiferromagnetic", "net_spin_moment_μB_per_formula_unit": 0.0, "largest_atomic_spin_moment_μB": 4.17}, "notes_on_the_results": {"notes": ["Relaxed BaMn₂As₂: space group I4/mmm, 5 atoms in the primitive cell, 23.17 Å³ per atom, 5.69 g/cm³", "Neighbours: Ba has 8 As at 3.47 Å [BaAs₈ cube]. Mn has 4 As at 2.57 Å and 4 Mn at 2.94 Å [MnAs₄ tetrahedron]. As has 4 Mn at 2.57 Å and 4 Ba at 3.47 Å. The shortest Ba–Mn distance is 3.94 Å.", "DFT ends in this structure both from the starting structure and from a learned potential's guess. Those two relaxations were in r²SCAN, from whose result HSEsol went on.", "Formation energy: −1.009 eV per atom, from bcc Ba (space group Im-3m), antiferromagnetic δ-Mn (space group Im-3m, not its usual form) and black As (space group Cmce; HSEsol puts this form 19 meV per atom lower than grey As).", "Magnetism: antiferromagnetic, with no net moment. Spins are opposed in all of the Mn–Mn pairs at 2.94 Å and in none at 4.16 Å. The spins form alternating (101) layers, 2.0 Å apart. The moments within atomic spheres, whose radii are about 0.4 of each atom's shortest bond and so grow with it, are Mn ±4.17 μB. r²SCAN searched the magnetic orders from seven collinear starts, and its best with opposed spins was then relaxed in HSEsol, as were parallel spins. In HSEsol it lies 369 meV per Mn below them, give or take 50 on these k-meshes. So that difference isn't given as the energy between orders. In r²SCAN itself, the best order with opposed spins lies 441 meV per Mn below parallel spins. The parallel state has little or no gap there.", "r²SCAN had relaxed the crystal to 23.37 Å³ per atom.", "Band gap (HSEsol): 0.93 eV, indirect, from Γ to a point near k = (0, 0, 0.89). The least direct gap is 1.23 eV, at Γ. On this structure r²SCAN's gap is 0.53 eV, from Γ to a point near k = (0, 0, 0.64), and its least direct gap is 0.81 eV. Here k is in the reciprocal axes of the conventional cell."]}, "run_times": {"this_calculation": ["r²SCAN single point, 16 runs (spin-polarised): from 6 s (5 atoms, 75 k-points) to 21 s (5 atoms, 800 k-points) on 4 vCPUs, summing to 2.8 min.", "r²SCAN single point (10 atoms, 144 k-points, spin-polarised, light settings): 8 s on 16 vCPUs (AMD EPYC).", "r²SCAN relaxation, 4 runs (5 atoms, spin-polarised): from 11 s (147 k-points, 3 steps) to 31 s (400 k-points, 8 steps) on 4 vCPUs (AMD EPYC), summing to 73 s.", "r²SCAN relaxation (10 atoms, 100 k-points, spin-polarised, 6 steps): 12 s on 16 vCPUs (AMD EPYC).", "HSEsol single point, 5 runs (5 atoms, 75 k-points, spin-polarised): 23 to 90 s each on 16 vCPUs, summing to 4.3 min.", "HSEsol relaxation, 2 runs (5 atoms, 75 k-points, spin-polarised): 3.8 min (4 steps) and 5.1 min (6 steps) on 16 vCPUs (Intel Xeon).", "r²SCAN single point with band energies, 3 runs (5 atoms, 400 k-points, spin-polarised): from 19 s (bands at 10 k-points) to 34 s (bands at 112 k-points) on 4 vCPUs (AMD EPYC), summing to 72 s.", "HSEsol single point with band energies, 2 runs (5 atoms, 75 k-points, spin-polarised): 30 s (bands at 1 k-point) and 42 s (bands at 2 k-points) on 16 vCPUs (AMD EPYC).", "Together these used 4.3 vCPU-hours."]}}